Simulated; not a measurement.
{"formula": "Cs5Re3S7", "space_group": "Cm", "property": "electric field gradients and quadrupole couplings", "method": {"name": "r²SCAN+rVV10", "program": "dft", "known_error": "In our tests on 74 crystals, 83 quadrupole couplings of various elements lay typically 10% from the measured ones, and within 25% four times in five, though small ones can be far off."}, "notes": ["The gradients are for atoms at rest. Vzz is the tensor's principal value of largest size. A coupling is the size of eQVzz/h, for the isotope's tabulated quadrupole moment Q (Stone, IAEA, INDC(NDS)-0833, 2021). A site's number counts its element's sites in the structure's order. The gradients are calculated with harder PAW data than usual, which can change the gradients at elements other than Re by about a tenth.", "Spin–orbit coupling is left out, which can move the gradients at and beside Re. In our tests it moved some heavy elements' by next to nothing, and Bi's in Bi₂Se₃ by over half.", "The remaining notes are on the crystal's structure and ground state.", "The gap in r²SCAN+rVV10 is typically 20 to 30% too narrow, by our tests."], "caution": "Some of these results are doubtful; see the notes after them.", "structure": {"cell": {"a": 18.668, "b": 10.921, "c": 10.875, "beta": 124.47}, "sites": [["Cs", "2a", 0, 0, 0], ["Cs", "2a", 0.0009, 0, 0.5882], ["Cs", "2a", 0.141, 0, 0.4422], ["Cs", "2a", 0.4749, 0, 0.9798], ["Cs", "4b", 0.1615, 0.286, 0.1604], ["Cs", "4b", 0.2927, 0.2814, 0.5847], ["Cs", "4b", 0.2911, 0.2674, -0.0008], ["Re", "2a", 0.3865, 0, 0.3941], ["Re", "2a", 0.6281, 0, 0.6313], ["Re", "4b", 0.0082, 0.38, 0.3918], ["Re", "4b", 0.0068, 0.3801, 0.6337], ["S", "2a", 0.2286, 0, 0.2401], ["S", "2a", 0.3928, 0, 0.621], ["S", "2a", 0.3957, 0, 0.1835], ["S", "2a", 0.6206, 0, 0.4], ["S", "2a", 0.6183, 0, 0.8447], ["S", "2a", 0.7856, 0, 0.7888], ["S", "4b", 0.0087, 0.2308, 0.8002], ["S", "4b", 0.0102, 0.2286, 0.2304], ["S", "4b", 0.1176, 0.2772, 0.6212], ["S", "4b", 0.3965, 0.2227, 0.4025]], "relaxed_in": "r²SCAN+rVV10", "starting_structure": "a guess, made by putting other elements into another crystal's structure, and relaxing or resizing it with learned potentials"}, "values": {"sites": {"Cs1": {"Vzz_1e21_V_per_m2": 2.35, "asymmetry": 0.83, "isotope": "133Cs", "quadrupole_coupling_size_MHz": 0.195, "highest_NQR_line_MHz": 0.039}, "Cs2": {"Vzz_1e21_V_per_m2": 14.5, "asymmetry": 0.93, "isotope": "133Cs", "quadrupole_coupling_size_MHz": 1.21, "highest_NQR_line_MHz": 0.234}, "Cs3": {"Vzz_1e21_V_per_m2": 5.06, "asymmetry": 0.75, "isotope": "133Cs", "quadrupole_coupling_size_MHz": 0.42, "highest_NQR_line_MHz": 0.085}, "Cs4": {"Vzz_1e21_V_per_m2": 15.5, "asymmetry": 0.78, "isotope": "133Cs", "quadrupole_coupling_size_MHz": 1.28, "highest_NQR_line_MHz": 0.257}, "Cs5": {"Vzz_1e21_V_per_m2": 4.35, "asymmetry": 0.55, "isotope": "133Cs", "quadrupole_coupling_size_MHz": 0.361, "highest_NQR_line_MHz": 0.075}, "Cs6": {"Vzz_1e21_V_per_m2": -15.8, "asymmetry": 0.95, "isotope": "133Cs", "quadrupole_coupling_size_MHz": 1.31, "highest_NQR_line_MHz": 0.253}, "Cs7": {"Vzz_1e21_V_per_m2": 15.2, "asymmetry": 0.72, "isotope": "133Cs", "quadrupole_coupling_size_MHz": 1.26, "highest_NQR_line_MHz": 0.255}, "Re1": {"Vzz_1e21_V_per_m2": -20.8, "asymmetry": 0.4, "Vzz_axis": "towards a neighbouring S", "isotope": "187Re", "quadrupole_coupling_size_MHz": 975, "highest_NQR_line_MHz": 284}, "Re2": {"Vzz_1e21_V_per_m2": -25.2, "asymmetry": 0.0, "Vzz_axis": "towards a neighbouring S", "isotope": "187Re", "quadrupole_coupling_size_MHz": 1180, "highest_NQR_line_MHz": 354}, "Re3": {"Vzz_1e21_V_per_m2": -23.2, "asymmetry": 0.09, "Vzz_axis": "towards a neighbouring S", "isotope": "187Re", "quadrupole_coupling_size_MHz": 1088, "highest_NQR_line_MHz": 326}, "Re4": {"Vzz_1e21_V_per_m2": -24.8, "asymmetry": 0.03, "Vzz_axis": "towards a neighbouring S", "isotope": "187Re", "quadrupole_coupling_size_MHz": 1162, "highest_NQR_line_MHz": 348}, "S1": {"Vzz_1e21_V_per_m2": 9.13, "asymmetry": 0.1, "isotope": "33S", "quadrupole_coupling_size_MHz": 15.3, "highest_NQR_line_MHz": 7.68}, "S2": {"Vzz_1e21_V_per_m2": 3.34, "asymmetry": 0.03, "isotope": "33S", "quadrupole_coupling_size_MHz": 5.6, "highest_NQR_line_MHz": 2.8}, "S3": {"Vzz_1e21_V_per_m2": 2.71, "asymmetry": 0.01, "isotope": "33S", "quadrupole_coupling_size_MHz": 4.54, "highest_NQR_line_MHz": 2.27}, "S4": {"Vzz_1e21_V_per_m2": 3.44, "asymmetry": 0.25, "isotope": "33S", "quadrupole_coupling_size_MHz": 5.77, "highest_NQR_line_MHz": 2.91}, "S5": {"Vzz_1e21_V_per_m2": 3.35, "asymmetry": 0.2, "isotope": "33S", "quadrupole_coupling_size_MHz": 5.63, "highest_NQR_line_MHz": 2.83}, "S6": {"Vzz_1e21_V_per_m2": 9.73, "asymmetry": 0.01, "isotope": "33S", "quadrupole_coupling_size_MHz": 16.3, "highest_NQR_line_MHz": 8.17}, "S7": {"Vzz_1e21_V_per_m2": 9.33, "asymmetry": 0.12, "isotope": "33S", "quadrupole_coupling_size_MHz": 15.7, "highest_NQR_line_MHz": 7.85}, "S8": {"Vzz_1e21_V_per_m2": 9.2, "asymmetry": 0.1, "isotope": "33S", "quadrupole_coupling_size_MHz": 15.4, "highest_NQR_line_MHz": 7.74}, "S9": {"Vzz_1e21_V_per_m2": 3.0, "asymmetry": 0.07, "isotope": "33S", "quadrupole_coupling_size_MHz": 5.03, "highest_NQR_line_MHz": 2.52}, "S10": {"Vzz_1e21_V_per_m2": 3.0, "asymmetry": 0.18, "isotope": "33S", "quadrupole_coupling_size_MHz": 5.03, "highest_NQR_line_MHz": 2.53}}}, "ground_state": {"method": "r²SCAN+rVV10", "program": "dft", "energy_above_hull_meV_per_atom": 0, "magnetic_order": "none"}, "notes_on_the_results": {"notes": ["By Löwdin's projections, Re2's d orbitals hold 5.79 electrons, and dxy + dx²−y² − (dxz + dyz)/2 − dz² is −0.07, with z along the axis of Vzz; Re3's d orbitals hold 5.79 electrons, and dxy + dx²−y² − (dxz + dyz)/2 − dz² is −0.06, with z along the axis of Vzz; Re4's d orbitals hold 5.79 electrons, and dxy + dx²−y² − (dxz + dyz)/2 − dz² is −0.07, with z along the axis of Vzz. These counts move charge from anions to cations, so they compare only between sites with like neighbours, and to about 0.03 electron. A positive imbalance makes Vzz more positive, but uneven p orbitals, which aren't counted, often outweigh it.", "Where the asymmetry is near 1, Vzz's sign and axis say little."]}, "run_times": {"this_property": ["r²SCAN+rVV10 single point with electric field gradients (30 atoms, 48 k-points, 800 eV cutoff): 4.1 min on 16 vCPUs (Intel Xeon).", "r²SCAN+rVV10 single point (30 atoms, 48 k-points): 78 s on 16 vCPUs (Intel Xeon).", "Together these used 87 vCPU-minutes."]}}